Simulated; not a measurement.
{"formula": "Ta6CN2", "space_group": "P-31m", "property": "surface energy and work function", "of": {"face": "(1 0 -1 0)", "termination": "Ta2N, with Ta2C at 1.54 Å beneath it as cut"}, "method": {"name": "r²SCAN on a slab", "program": "dft", "known_error": "In our r²SCAN tests, work functions were 0.2 eV too low on average and up to 0.7 (37 faces of 16 crystals), and five elements' mean surface energies within 21% of measurement; compounds' are untested."}, "notes": ["The surface stress is rough: in our test on one face of a metal, it went from 0.8 to 1.9 N/m with the mesh and the thickness.", "The cut breaks 45.7 Ta–Ta (3.01 to 3.06 Å) and 15.2 Ta–N (2.16 Å) bonds per nm², for the two new faces together.", "The slab is bare and stoichiometric. A learned potential (PET-OMat) chose its cut and starting positions, from which r²SCAN relaxed it. A reconstruction may have been missed, and no other thickness was tried.", "The values leave out spin–orbit coupling."], "values": {"surface_energy_J_per_m2": 3.03, "work_function_eV": 3.91, "tensile_surface_stress_averaged_over_directions_N_per_m": 0.5, "outer_atoms_move_out_from_slab_middle_A": {"Ta": -0.15, "N": -0.01}}, "structure": {"cell": {"a": 5.318, "c": 4.937}, "sites": [["Ta", "6k", 0.3347, 0, 0.2477], ["C", "1a", 0, 0, 0], ["N", "2d", "1/3", "2/3", 0.5]], "relaxed_in": "r²SCAN", "starting_structure": "a calculated one, made by putting other elements into a structure from the Materials Project or the Crystallography Open Database and relaxing it with the learned potential PET-OMat", "slab": {"atoms": 27, "thickness_A": 13.8, "surface_cell": {"a": 4.94, "b": 5.32, "gamma": 90.0}}}, "ground_state": {"method": "r²SCAN", "program": "dft", "energy_above_hull_meV_per_atom": 21, "magnetic_order": "none"}, "notes_on_the_results": {"notes": ["The remaining notes are on the crystal's structure and ground state.", "The crystal lies 21 meV per atom above another structure of this formula, one from our own calculations in space group P312."]}, "run_times": {"this_property": ["The learned potential PET-OMat, first guess at the structure, which DFT may not use (9 atoms): 13 s on 4 vCPUs (AMD EPYC).", "The learned potential PET-OMat, screening and relaxations of candidate slabs, 3 runs (at most 112 atoms): from 46 s (1 face) to 6.3 min (12 faces) on 16 vCPUs, summing to 8.1 min.", "r²SCAN relaxation in a fixed cell (27 atoms, 56 k-points, cell with vacuum, 6 steps): 2.4 min on 4 vCPUs (Intel Xeon Platinum 8488C).", "r²SCAN relaxation in a fixed cell (27 atoms, 49 k-points, cell with vacuum, 6 steps): 15 s on 16 vCPUs (AMD EPYC).", "r²SCAN relaxation in a fixed cell (54 atoms, 28 k-points, cell with vacuum, 6 steps): 4 s on one H100 GPU.", "r²SCAN single point, 4 runs: from 95 s (9 atoms, 1,815 k-points) to 4.3 min (27 atoms, 121 k-points, cell with vacuum) on 4 vCPUs (Intel Xeon), summing to 10 min.", "r²SCAN single point, 3 runs: from 6 s (9 atoms, 1,694 k-points) to 79 s (54 atoms, 66 k-points, cell with vacuum) on 16 vCPUs, summing to 1.7 min.", "r²SCAN relaxation in a fixed cell (36 atoms, 35 k-points, cell with vacuum, 7 steps): 77 s on 16 vCPUs (AMD EPYC).", "r²SCAN single point (36 atoms, 88 k-points, cell with vacuum): 89 s on 16 vCPUs (AMD EPYC).", "Together these used 4.3 vCPU-hours and 4 s of an H100.", "These runs were for 4 cuts of its faces together."]}}